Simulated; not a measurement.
{"formula": "La2BeGa2O7", "space_group": "P-42_1m", "property": "electric field gradients and quadrupole couplings", "method": {"name": "r²SCAN", "program": "dft", "known_error": "In our tests on 74 crystals, 83 quadrupole couplings of various elements lay typically 10% from the measured ones, and within 25% four times in five, though small ones can be far off."}, "notes": ["The gradients are for atoms at rest. Vzz is the tensor's principal value of largest size. A coupling is the size of eQVzz/h, for the isotope's tabulated quadrupole moment Q (Stone, IAEA, INDC(NDS)-0833, 2021). A site's number counts its element's sites in the structure's order.", "The remaining notes are on the crystal's structure and ground state.", "The gap in r²SCAN is typically 20 to 30% too narrow, by our tests."], "caution": "Some of these results are doubtful; see the notes after them.", "structure": {"cell": {"a": 7.782, "c": 5.249}, "sites": [["La", "4e", 0.1673, 0.6673, 0.487], ["Be", "2a", 0, 0, 0], ["Ga", "4e", 0.3496, 0.8496, 0.0299], ["O", "2c", 0, 0.5, 0.8126], ["O", "4e", 0.3653, 0.8653, 0.6846], ["O", "8f", 0.0893, 0.1474, 0.8112]], "relaxed_in": "r²SCAN", "starting_structure": "a calculated one from the Materials Project"}, "values": {"sites": {"La": {"Vzz_1e21_V_per_m2": -20.5, "asymmetry": 0.01, "isotope": "139La", "quadrupole_coupling_size_MHz": 102, "highest_NQR_line_MHz": 21.9}, "Be": {"Vzz_1e21_V_per_m2": -0.02, "asymmetry": 0.0, "isotope": "9Be", "quadrupole_coupling_size_MHz": 0.026, "highest_NQR_line_MHz": 0.013}, "Ga": {"Vzz_1e21_V_per_m2": 4.37, "asymmetry": 0.69, "Vzz_axis": "towards a neighbouring O", "isotope": "69Ga", "quadrupole_coupling_size_MHz": 18.1, "highest_NQR_line_MHz": 9.72}, "O1": {"Vzz_1e21_V_per_m2": -4.22, "asymmetry": 0.96, "isotope": "17O", "quadrupole_coupling_size_MHz": 2.61, "highest_NQR_line_MHz": 0.696}, "O2": {"Vzz_1e21_V_per_m2": 6.66, "asymmetry": 0.03, "isotope": "17O", "quadrupole_coupling_size_MHz": 4.12, "highest_NQR_line_MHz": 1.24}, "O3": {"Vzz_1e21_V_per_m2": 4.88, "asymmetry": 0.37, "isotope": "17O", "quadrupole_coupling_size_MHz": 3.02, "highest_NQR_line_MHz": 0.884}}}, "ground_state": {"method": "r²SCAN", "program": "dft", "energy_above_hull_meV_per_atom": 46, "magnetic_order": "none"}, "notes_on_the_results": {"notes": ["By Löwdin's projections, Ga's p orbital along the axis of Vzz holds 0.44 electrons, and the two across it 0.45 each on average. These counts move charge from anions to cations, so they compare only between sites with like neighbours, and to about 0.03 electron. In our tests an imbalance of under 0.2 electron followed the gradient poorly.", "Where the asymmetry is near 1, Vzz's sign and axis say little."]}, "run_times": {"this_property": ["r²SCAN single point with electric field gradients (24 atoms, 175 k-points): 71 s on 4 vCPUs (Intel Xeon).", "r²SCAN single point (24 atoms, 175 k-points): 72 s on 4 vCPUs (Intel Xeon).", "Together these used 9.5 vCPU-minutes."]}}